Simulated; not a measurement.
{"formula": "HfZn2", "space_group": "Fd-3m", "property": "sound speeds, the Debye temperature, and rough estimates of the thermal conductivity", "method": {"name": "Christoffel's equation for sound, starting from the crystal as relaxed in rVV10", "program": "VASP 6.6.1", "run_in": "rVV10", "by_quantity": ["Debye temperature, longitudinal speed of sound, transverse speed of sound: rVV10, from the elastic constants"], "in_general": "The elastic constants, from strained cells in the ground state's own method, give the speeds and the Debye temperature. Cahill's model gives the conductivity of a glass, and Slack's formula a rough one for the crystal, with no scattering calculated and the anharmonicity guessed from Poisson's ratio. In our test on 51 measured crystals, with r²SCAN's elastic constants, Slack's was typically off by a factor of 2.6, either way. The ground state's own program gives the stresses. Our own scripts fit the elastic constants to them, and apply the published formulas."}, "values": {"longitudinal_sound_speed_of_a_polycrystal_in_km/s": 4.29, "shear_sound_speed_of_a_polycrystal_in_km/s": 2.37, "Debye_mean_of_the_sound_speeds_in_km/s": 2.64, "highest_sound_speed_in_any_direction_in_km/s": 4.31, "lowest_sound_speed_in_any_direction_in_km/s": 2.32, "acoustic_impedance_of_a_polycrystal_in_MRayl": 44.0, "Debye_temperature_from_the_elastic_constants_in_K": 307, "least_lattice_thermal_conductivity_at_300_K_by_Cahill's_model_in_W/(m_K)": 0.72, "lattice_thermal_conductivity_at_300_K_by_Slack's_formula_in_W/(m_K)": null}, "structure": {"origin_choice": 2, "cell": {"a": 7.371}, "sites": [["Hf", "8a", 0.125, 0.125, 0.125], ["Zn", "16d", 0.5, 0.5, 0.5]], "relaxed_in": "rVV10", "starting_structure": "a measured one from the Crystallography Open Database"}, "notes_on_the_results": {"notes": ["Sound, from the elastic constants by VASP's rVV10: in a polycrystal 4.29 km/s lengthwise and 2.37 in shear, from a bulk modulus of 112 GPa, a shear modulus of 57.5 GPa and a density of 10.26 g/cm³. Its acoustic impedance is 44.0 MRayl.", "The three waves' speeds in km/s are 4.25, 2.40 and 2.40 along a. Over all directions they range from 2.32 to 4.31.", "Debye temperature: 307 K, from a mean speed of 2.64 km/s, which is over the single crystal's directions and weights the slowest waves most.", "Cahill's model gives 0.72 W/(m K) at 300 K for the conductivity that its lattice would have as a glass, which is roughly the least that it could have.", "In rVV10 it is a metal, whose electrons carry and scatter heat, so Slack's estimate is left out."]}, "run_times": {"this_calculation": ["The learned potential PET-OMat, finite-difference Hessian to precondition DFT's relaxation, 3 runs (6 atoms): 1 to 12 s each on 4 vCPUs (AMD EPYC), summing to 24 s.", "VASP, rVV10 relaxation in a fixed cell for the elastic constants, 3 runs (6 atoms, 13×13×13 k-mesh, spin-polarised): from 2.1 min (1 step) to 15 min (2 steps) on 16 vCPUs, summing to 27 min.", "Together these used 7.1 vCPU-hours."]}}